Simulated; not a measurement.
{"subject": "Diffusion of C as an interstitial along the coincidence interface of tetragonal MoSi2(110) with O-terminated α-quartz SiO2(0001)", "series": ["Interstitials diffusing along the coincidence interface of tetragonal MoSi2(110) with O-terminated α-quartz SiO2(0001), in which the moving element changes", "Diffusion of C as an interstitial along interfaces of MoSi2 (C11b), in which the liner or cap changes"], "method": "Plane-wave PAW r²SCAN, at a cutoff of 540 eV, with no spin–orbit coupling, zero-point energy, tunnelling or entropy. The periodic cell has 260 sites and one defect, 13.6 Å from its images. Its size is fixed, as are the atoms at its second interface, 11.6 Å away. The perfect crystal's cell has 81 sites, and meshes that are about as dense. The perfect crystal's lowest form, and another that our calculation of its segregation found, were also relaxed in r²SCAN in a cell of 432 sites, where that method puts the other one lower. That changes its lowest energy by -0.12 eV in r²SCAN, -0.04 eV in PBEsol and -0.03 eV in RPBE, and the segregation energies count from there. The perfect crystal's barriers are still the smaller cell's. A learned potential proposed the defect's forms and the hops between them, some of several atoms at once, from 4.5 Å into the MoSi2, where heights are negative, to 1.0 Å beyond the interface. The guest wasn't tried on the sites of the SiO2 or inside that, where it may lie lower. An optimiser of ours then relaxed on r²SCAN's forces the forms that might be lowest, and the forms and saddles of the lowest routes, aiming at 0.03 eV/Å, on 2 k-points and with a Gaussian smearing of 0.25 eV. Those runs had no spin. For some lesser hop it found only a path that stays under the route's top, and no saddle. Hops in which atoms pass from site to site in a ring round the cell, or that take an antisite about half its width from the rest of the defect, were left out. Each relaxed hop was traced from end to end, in steps that move no atom by more than about 1 Å, so a short one may have no points but its ends and its top. No frequencies were calculated. Each energy is a single point on 16 k-points, with a search for lower electronic states, extrapolated from a smearing of 0.15 eV. There the program solves a few k-points and interpolates to the rest, and the search's trials take a coarser mesh. The other methods are such single points on r²SCAN's deciding structures, on 16 k-points, scaled to their own volume of MoSi2: PBEsol (510 eV, lengths × 0.9978) and RPBE (510 eV, lengths × 1.0101). Lengths, charges and moments are r²SCAN's. A route is a chain of hops that carries C on without end, at least partly along the named direction, and its migration barrier is its highest point over that defect's lowest form. Each migration barrier counts from the lowest state in its own cell, so where the interface binds the mover it can have a higher one than the crystal and still carry more.", "known_errors": "In random cases without a gap, a second search, twice as hard and on another potential, changed the easiest direction's value by 0.03 eV on average (2% of the mean value), and by over 0.1 eV in 4 of 32, and the other direction's by 0.02 eV on average (1% of the mean value), and by over 0.1 eV in 3 of 32. In tests, mostly of metals' grain boundaries, a new search in a cell of about twice the area changed the easiest direction's value by 0.15 eV on average (8% of the mean value), and by over 0.1 eV in 7 of 12, and the other direction's by 0.13 eV on average (6% of the mean value), and by over 0.1 eV in 3 of 11. One ordered boundary or interface at 0 K isn't a real one, which is more disordered and has many routes. In MoSi2 and WSi2 a defect's energy can converge slowly with the cell's size. So a weak binding's sign may differ at a lower coverage. ", "lab_check": "This sort missed its lab check, of activation energies along wires' interfaces. Differences between liners or caps were off by 0.39 eV, or 128% of their measured size. Real liners and caps are often amorphous, and ours are crystals.", "clean_interface": {"method": "r²SCAN", "surface_cells_of_wire_and_partner": [9, 7], "angle_between_their_shortest_lattice_vectors_deg": 19.0, "wire_strain_percent": 0, "partner_principal_strains_percent": [4.4, 4.0], "wire_thickness_A": 11.6, "partner_thickness_A": 11.3, "wire_atoms_in_a_full_layer": 27, "wire_atoms_added_at_the_interface": 6, "wires_outer_layers": [{"atoms": 6, "spacing_from_the_partners_first_layer_A": 0.84}, {"atoms": 27, "spacing_from_the_partners_first_layer_A": 2.99}], "pairs_across_the_interface": {"Mo-O": {"shortest_A": 1.95, "within_2.64_A": {"pairs_per_nm2": 2.5, "mean_A": 2.26}}, "Mo-Si": {"shortest_A": 3.43}, "Si-O": {"shortest_A": 1.62, "within_2.12_A": {"pairs_per_nm2": 7.5, "mean_A": 1.64}}, "Si-Si": {"shortest_A": 2.95}}, "work_of_parting_one_layer_within_the_wire_J_m2": 3.98, "partner": "Every layer of it has distorted, by 0.36 to 0.96 Å.", "found_by": "learned potentials' searches over translations and the number of the wire's formula units, with the lowest forms relaxed in r²SCAN. The orientation and termination were chosen, and the interface was kept sharp.", "antisites": "The clean interface already has Mo on a site of the crystal's Si (1.3 Å from the plane). Sites here are named by their atoms in the clean cell. So a guest or vacancy in such an atom's place is really on the other sublattice, and its binding includes that antisite's removal, while the other element in its place restores the crystal's order."}, "in_the_perfect_crystal": [{"defect": "C as an interstitial", "searched": {"PET-MAD": {"starts": 30, "forms": 3, "paths": 85}, "r²SCAN": {"forms": 3, "paths": 5, "further_tops_looked_at": 13}}, "forms": [{"form": "A", "C": {"neighbours_A": {"Si": [1.84, 1.84, 1.95], "Mo": [2.03, 2.19]}, "next_atom_beyond_those_A": 2.4, "Voronoi_volume_A3": 8.4, "Bader_charge_e": -2.57}, "over_the_lowest_form_eV": {"r²SCAN": 0.0}}, {"form": "B", "C": {"neighbours_A": {"Si": [1.7, 1.7]}, "next_atom_beyond_those_A": 2.23, "Voronoi_volume_A3": 8.8, "Bader_charge_e": -2.6}, "over_the_lowest_form_eV": {"r²SCAN": 0.05}}, {"form": "C", "C": {"neighbours_A": {"Si": [1.95, 1.95, 1.95, 1.96]}, "next_atom_beyond_those_A": 2.53, "Voronoi_volume_A3": 8.8, "Bader_charge_e": -2.68}, "over_the_lowest_form_eV": {"r²SCAN": 0.36}}], "main_hops": [{"hop": 1, "between_forms": ["A", "C"], "atoms_that_move_A": [["C", 0.73]], "C_at_the_top": {"neighbours_A": {"Si": [1.95, 1.95, 1.95, 1.96]}, "next_atom_beyond_those_A": 2.53, "Voronoi_volume_A3": 8.8, "Bader_charge_e": -2.68}, "top": "Its higher end, as no barrier was found between the two.", "top_over_its_two_ends_eV": {"r²SCAN": [0.36, 0.0]}, "top_over_the_lowest_form_eV": {"r²SCAN": 0.36}}, {"hop": 2, "between_forms": ["A", "A"], "atoms_that_move_A": [["C", 2.48]], "C_at_the_top": {"neighbours_A": {"Si": [1.81, 1.91], "Mo": [2.0, 2.01]}, "next_atom_beyond_those_A": 2.49, "Voronoi_volume_A3": 8.7, "Bader_charge_e": -2.14}, "top_over_its_two_ends_eV": {"r²SCAN": [0.52, 0.52]}, "top_over_the_lowest_form_eV": {"r²SCAN": 0.52}}], "lowest_route_in_any_direction": {"hops_in_a_repeat": 6, "repeat_A": 7.82, "highest_hop": 2, "migration_barrier_eV": {"r²SCAN": 0.52, "PBEsol": 0.4, "RPBE": 0.36}}}], "at_the_interface": [{"defect": "C as an interstitial", "searched": {"PET-OMAT": {"starts": 224, "forms": 123, "paths": 577}, "r²SCAN": {"forms": 42, "paths": 24, "further_tops_looked_at": 46}}, "forms": [{"form": "A", "C": {"height_A": -1.7, "neighbours_A": {"Si": [1.8], "Mo": [1.96, 2.19, 2.23, 2.29]}, "next_atom_beyond_those_A": 2.93, "Voronoi_volume_A3": 11.9, "Bader_charge_e": -1.88}, "over_the_lowest_form_eV": {"r²SCAN": 0.0}}, {"form": "B", "C": {"height_A": -0.67, "neighbours_A": {"Si": [1.83, 1.89, 1.99]}, "next_atom_beyond_those_A": 2.48, "Voronoi_volume_A3": 13.7, "Bader_charge_e": -2.49}, "atoms_between_sites": ["C", "Si"], "host_atoms_well_off_their_sites": 1, "over_the_lowest_form_eV": {"r²SCAN": 0.51}}, {"form": "C", "C": {"height_A": -0.71, "neighbours_A": {"Si": [1.86, 1.87, 1.89]}, "next_atom_beyond_those_A": 2.3, "Voronoi_volume_A3": 12.7, "Bader_charge_e": -2.5}, "over_the_lowest_form_eV": {"r²SCAN": 0.83}}, {"form": "D", "C": {"height_A": -0.72, "neighbours_A": {"Si": [1.78, 1.8, 1.87]}, "next_atom_beyond_those_A": 2.42, "Voronoi_volume_A3": 11.2, "Bader_charge_e": -2.63, "moment_muB": 0.01}, "over_the_lowest_form_eV": {"r²SCAN": 1.37}}, {"form": "E", "C": {"height_A": 0.12, "neighbours_A": {"Si": [1.85, 1.88, 1.94]}, "next_atom_beyond_those_A": 2.41, "Voronoi_volume_A3": 12.7, "Bader_charge_e": -2.41, "moment_muB": 0.01}, "atoms_between_sites": ["C", "Si"], "host_atoms_well_off_their_sites": 1, "over_the_lowest_form_eV": {"r²SCAN": 1.57}}, {"form": "F", "C": {"height_A": -0.41, "neighbours_A": {"Mo": [1.9, 2.01], "Si": [1.95]}, "next_atom_beyond_those_A": 2.86, "Voronoi_volume_A3": 16.7, "Bader_charge_e": -1.42}, "over_the_lowest_form_eV": {"r²SCAN": 1.7}}, {"form": "G", "C": {"height_A": -0.81, "neighbours_A": {"Si": [1.79, 1.84, 1.87]}, "next_atom_beyond_those_A": 2.45, "Voronoi_volume_A3": 12.7, "Bader_charge_e": -2.55}, "over_the_lowest_form_eV": {"r²SCAN": 1.71}}, {"form": "H", "C": {"height_A": -0.43, "neighbours_A": {"Si": [1.82, 1.86, 2.0]}, "next_atom_beyond_those_A": 2.33, "Voronoi_volume_A3": 12.3, "Bader_charge_e": -2.4}, "atoms_between_sites": ["C", "O"], "over_the_lowest_form_eV": {"r²SCAN": 1.76}}], "main_hops": [{"hop": 1, "between_forms": ["B", "D"], "atoms_that_move_A": [["C", 1.96], ["Si", 0.99]], "C_at_the_top": {"height_A": -0.61, "neighbours_A": {"Si": [1.78, 1.83, 2.32], "Mo": [2.08]}, "next_atom_beyond_those_A": 2.65, "Voronoi_volume_A3": 12.7, "Bader_charge_e": -2.05}, "top_over_its_two_ends_eV": {"r²SCAN": [1.58, 0.71]}, "top_over_the_lowest_form_eV": {"r²SCAN": 2.09}}, {"hop": 2, "between_forms": ["G", "F"], "atoms_that_move_A": [["C", 1.74]], "C_at_the_top": {"height_A": -0.58, "neighbours_A": {"Si": [1.85, 1.91, 2.26], "Mo": [2.15]}, "next_atom_beyond_those_A": 2.57, "Voronoi_volume_A3": 13.9, "Bader_charge_e": -2.05, "moment_muB": 0.01}, "top_over_its_two_ends_eV": {"r²SCAN": [0.45, 0.46]}, "top_over_the_lowest_form_eV": {"r²SCAN": 2.16}}, {"hop": 3, "between_forms": ["C", "E"], "atoms_that_move_A": [["C", 1.63], ["Si", 0.88]], "C_at_the_top": {"height_A": -0.03, "neighbours_A": {"Si": [1.81, 1.88], "Mo": [2.17]}, "next_atom_beyond_those_A": 2.6, "Voronoi_volume_A3": 14.1, "Bader_charge_e": -2.14}, "top_over_its_two_ends_eV": {"r²SCAN": [1.43, 0.69]}, "top_over_the_lowest_form_eV": {"r²SCAN": 2.26}}, {"hop": 4, "between_forms": ["H", "G"], "atoms_that_move_A": [["C", 2.27], ["O", 0.96], ["O", 0.87]], "C_at_the_top": {"height_A": -0.85, "neighbours_A": {"Si": [1.73, 1.87, 1.87], "Mo": [2.24]}, "next_atom_beyond_those_A": 2.77, "Voronoi_volume_A3": 11.7, "Bader_charge_e": -2.7}, "top_over_its_two_ends_eV": {"r²SCAN": [0.55, 0.61]}, "top_over_the_lowest_form_eV": {"r²SCAN": 2.32}}], "lowest_route_along_[-111]": {"hops_in_a_repeat": 13, "repeat_A": {"[-111]": 6.74, "the normal to [-111]": 11.76}, "highest_hop": 4, "migration_barrier_eV": {"r²SCAN": 2.32, "PBEsol": 2.4, "RPBE": 2.26}}, "lowest_route_along_the_normal_to_[-111]": {"hops_in_a_repeat": 13, "repeat_A": {"[-111]": 6.74, "the normal to [-111]": 11.76}, "highest_hop": 4, "migration_barrier_eV": {"r²SCAN": 2.32, "PBEsol": 2.4, "RPBE": 2.26}}}], "result": {"in the perfect crystal": {"migration_barrier_eV": {"r²SCAN": 0.52, "PBEsol": 0.4, "RPBE": 0.36}}, "along [-111]": {"migration_barrier_eV": {"r²SCAN": 2.32, "PBEsol": 2.4, "RPBE": 2.26}}, "along the normal to [-111]": {"migration_barrier_eV": {"r²SCAN": 2.32, "PBEsol": 2.4, "RPBE": 2.26}}, "segregation_energy_eV_negative_if_bound": {"r²SCAN": -4.53, "PBEsol": -4.17, "RPBE": -4.12}, "easiest_top_over_the_lowest_state_in_the_perfect_crystal_eV": {"r²SCAN": -2.21, "PBEsol": -1.77, "RPBE": -1.86}, "easiest_direction_less_the_perfect_crystal_eV": {"r²SCAN": 1.8, "PBEsol": 2.0, "RPBE": 1.9}, "agreement": "The methods agree on the sign. In r²SCAN, PBEsol and RPBE the migration barrier is higher along the interface. They span 0.20 eV, or 10% of the largest.", "with_the_segregation_energy_counted": {"about": "That difference plus the segregation energy is the change in the activation energy of the flux that this defect carries, while it's dilute and in equilibrium with the perfect crystal. A strongly bound one soon fills its sites, and then gains less. Another defect may carry more.", "easiest_direction_less_the_perfect_crystal_eV": {"r²SCAN": -2.73, "PBEsol": -2.17, "RPBE": -2.23}, "agreement": "The methods agree on the sign. In r²SCAN, PBEsol and RPBE that flux has a lower activation energy along the interface. They span 0.56 eV, or 21% of the largest."}, "log10_rates": {"about": "The common logarithm of (kT/h) exp(−E/kT), per second, with that migration barrier as E. The prefactor is assumed, and entropies and correlation are left out, so it may be off by a few powers of ten. It's for a defect that is already there.", "at_100_C": {"easiest direction": {"r²SCAN": -18.4, "PBEsol": -19.5, "RPBE": -17.6, "spread": 1.9}, "perfect crystal": {"r²SCAN": 5.9, "PBEsol": 7.5, "RPBE": 8.0, "spread": 2.1}}, "at_400_C": {"easiest direction": {"r²SCAN": -4.2, "PBEsol": -4.8, "RPBE": -3.8, "spread": 1.0}, "perfect crystal": {"r²SCAN": 9.3, "PBEsol": 10.2, "RPBE": 10.5, "spread": 1.2}}}}, "structures": {"of": "C as an interstitial, at the interface, relaxed in r²SCAN", "cell_A": [[13.5521, 0.0, 0.0], [6.7438, 11.755, 0.0], [-0.2335, 0.089, 22.9267]], "interface_at_z_A": 11.46, "symbols": "Mo Si Si Mo Si Si Mo Si Si Mo Si Si Mo Si Si Mo Si Si Mo Si Si Mo Si Si Mo Si Si Si Si Si Si Si Si Si O O O O O O O O O O O O O O Mo Si Si Mo Si Si Mo Si Si Mo Si Si Mo Si Si Mo Si Si Mo Si Si Mo Si Si Mo Si Si Mo Si Si Mo Si Si Mo Si Si Mo Si Si Mo Si Si Mo Si Si Mo Si Si Mo Si Si Mo Si Si Mo Si Si Mo Si Si Mo Si Si Mo Si Si Mo Si Si Mo Si Si Mo Si Si Mo Si Si Mo Si Si Mo Si Si Mo Si Si Mo Si Si Mo Si Si Mo Si Si Mo Si Si Mo Si Si Mo Si Si Mo Si Si O O O O O O O O O O O O O O Si Si Si Si Si Si Si O O O O O O O O O O O O O O Si Si Si Si Si Si Si O O O O O O O O O O O O O O Si Si Si Si Si Si Si O O O O O O O O O O O O O O Si Si Si Si Si Si Si O O O O O O O O O O O O O O Mo Si Si Si Si Mo C", "lowest_form_A": [[9.69, 11.63, 0.64], [5.21, 1.28, 0.84], [2.94, 2.71, 0.67], [14.15, 11.67, 0.77], [9.55, 1.26, 0.92], [7.4, 2.48, 0.44], [5.17, 3.84, 0.82], [7.38, 5.06, 0.49], [5.2, 6.38, 0.85], [18.68, 11.58, 0.72], [13.56, 1.62, 1.1], [11.52, 3.01, 22.49], [9.67, 3.85, 0.74], [11.93, 5.32, 0.37], [9.69, 6.48, 0.52], [7.37, 7.8, 0.74], [9.78, 9.14, 0.86], [7.35, 10.4, 0.46], [14.16, 3.92, 0.7], [16.52, 5.21, 0.25], [14.22, 6.48, 0.78], [11.91, 7.84, 0.81], [14.21, 8.98, 0.28], [11.92, 10.47, 0.47], [16.52, 7.82, 0.68], [18.68, 9.07, 0.96], [16.35, 10.42, 0.34], [10.86, 0.27, 20.84], [16.52, 6.66, 20.63], [13.0, 10.16, 20.71], [11.74, 5.02, 20.39], [7.98, 8.31, 20.95], [7.0, 3.8, 20.74], [2.15, 1.63, 20.87], [17.23, 10.8, 21.85], [2.8, 5.29, 21.49], [13.62, 8.91, 21.53], [11.55, 3.5, 20.9], [8.48, 7.14, 22.01], [7.43, 2.56, 21.69], [2.37, 0.24, 21.64], [16.38, 7.92, 21.61], [1.94, 2.75, 22.06], [11.59, 6.01, 21.66], [11.33, 1.36, 22.0], [6.74, 5.06, 21.74], [12.47, 11.17, 21.88], [7.2, 9.37, 21.97], [10.78, 9.75, 3.02], [13.06, 11.02, 2.89], [4.02, 0.56, 2.94], [15.32, 9.73, 3.0], [17.55, 11.04, 2.88], [8.53, 0.55, 3.0], [6.28, 1.9, 3.01], [8.57, 3.21, 2.9], [6.3, 4.48, 2.93], [6.29, 9.73, 3.02], [8.55, 11.04, 2.89], [13.06, 0.48, 3.07], [10.83, 1.87, 2.99], [13.05, 3.31, 2.93], [10.8, 4.5, 2.85], [8.55, 5.83, 2.94], [10.82, 7.13, 2.94], [8.51, 8.41, 2.93], [1.8, 1.89, 2.89], [4.04, 3.23, 2.96], [15.31, 4.53, 2.89], [13.07, 5.84, 2.96], [15.35, 7.15, 2.92], [13.06, 8.45, 2.91], [4.04, 5.83, 3.01], [6.31, 7.12, 2.98], [17.53, 8.42, 3.02], [11.93, 7.77, 5.22], [14.19, 9.09, 5.18], [11.92, 10.38, 5.22], [16.45, 7.77, 5.25], [5.16, 9.09, 5.24], [16.42, 10.37, 5.2], [14.16, 11.7, 5.22], [9.7, 1.26, 5.18], [7.42, 2.56, 5.21], [7.42, 7.77, 5.24], [9.67, 9.09, 5.2], [7.4, 10.37, 5.25], [18.69, 11.7, 5.25], [0.67, 1.26, 5.21], [11.93, 2.56, 5.22], [9.69, 3.86, 5.21], [11.94, 5.17, 5.2], [9.66, 6.45, 5.17], [9.64, 11.72, 5.21], [5.18, 1.25, 5.18], [2.89, 2.55, 5.19], [14.2, 3.85, 5.2], [2.9, 5.18, 5.23], [14.18, 6.47, 5.18], [5.16, 3.86, 5.23], [7.44, 5.17, 5.19], [5.14, 6.47, 5.21], [13.08, 5.81, 7.48], [15.32, 7.15, 7.44], [13.05, 8.44, 7.47], [4.02, 5.84, 7.48], [6.3, 7.13, 7.5], [17.61, 8.46, 7.54], [15.3, 9.76, 7.48], [17.56, 11.04, 7.48], [8.53, 0.6, 7.4], [8.55, 5.79, 7.48], [10.8, 7.12, 7.44], [8.54, 8.41, 7.49], [6.27, 9.73, 7.51], [8.51, 11.03, 7.49], [13.06, 0.62, 7.47], [10.78, 1.92, 7.49], [13.07, 3.22, 7.51], [10.82, 4.5, 7.51], [10.78, 9.73, 7.46], [13.03, 11.04, 7.48], [4.02, 0.58, 7.42], [1.76, 1.92, 7.46], [4.05, 3.23, 7.47], [15.33, 4.51, 7.52], [6.29, 1.9, 7.46], [8.55, 3.22, 7.48], [6.28, 4.51, 7.48], [14.3, 3.83, 9.8], [2.99, 5.3, 9.82], [14.21, 6.49, 9.68], [5.15, 3.87, 9.62], [7.47, 5.11, 9.73], [5.16, 6.52, 9.72], [16.44, 7.86, 9.69], [14.18, 9.14, 9.77], [16.4, 10.44, 9.73], [9.77, 3.83, 9.74], [12.03, 5.17, 9.79], [9.73, 6.43, 9.69], [7.47, 7.72, 9.73], [9.72, 9.04, 9.74], [16.68, 8.74, 11.93], [18.66, 11.74, 9.63], [14.17, 1.26, 9.71], [9.43, 1.18, 9.62], [11.96, 7.76, 9.66], [11.81, 10.37, 9.76], [5.1, 1.27, 9.65], [9.57, 11.68, 9.65], [8.98, 11.37, 11.92], [2.92, 2.46, 9.65], [14.08, 11.72, 9.7], [6.76, 0.51, 11.94], [7.31, 2.59, 9.74], [15.8, 9.64, 12.95], [15.37, 4.96, 13.11], [11.39, 8.13, 13.18], [10.06, 3.7, 11.94], [6.35, 6.69, 12.95], [5.44, 1.28, 12.56], [0.94, 0.06, 12.8], [18.28, 8.81, 12.54], [3.58, 3.23, 12.35], [13.63, 6.98, 12.75], [12.72, 2.11, 12.76], [8.78, 5.9, 12.74], [7.7, 0.23, 13.23], [9.66, 10.2, 12.81], [5.57, 7.92, 13.65], [4.55, 2.39, 13.36], [14.4, 6.04, 13.82], [13.49, 1.02, 13.67], [9.46, 4.47, 13.22], [15.26, 10.78, 13.96], [10.49, 9.3, 13.84], [16.52, 11.43, 14.7], [15.35, 6.98, 14.73], [11.51, 10.3, 14.59], [10.65, 4.86, 14.26], [6.69, 8.86, 14.34], [5.6, 3.38, 14.08], [14.46, 1.79, 14.72], [4.46, 7.35, 14.66], [3.57, 1.6, 14.37], [13.27, 5.27, 14.67], [12.4, 0.12, 14.46], [8.27, 3.66, 14.03], [14.2, 10.08, 14.94], [9.38, 8.56, 14.75], [17.9, 11.77, 15.47], [16.71, 7.13, 15.6], [12.74, 10.27, 15.64], [11.8, 5.13, 15.35], [7.92, 8.75, 15.41], [6.95, 3.59, 14.97], [2.36, 1.85, 15.42], [18.17, 10.57, 16.52], [3.4, 5.78, 16.46], [12.52, 8.99, 16.57], [11.91, 3.9, 16.39], [7.66, 7.45, 16.3], [7.03, 2.35, 16.03], [2.45, 0.7, 16.56], [16.56, 8.43, 16.55], [2.53, 3.32, 16.02], [11.48, 6.52, 16.13], [10.92, 1.43, 16.22], [6.76, 4.99, 15.78], [12.71, 11.68, 16.41], [7.95, 10.12, 16.24], [17.36, 9.51, 17.46], [2.74, 4.47, 17.13], [11.98, 7.61, 17.22], [11.33, 2.63, 17.21], [7.28, 6.01, 16.91], [6.58, 1.24, 17.12], [8.54, 11.18, 17.3], [16.25, 10.35, 18.3], [14.84, 4.86, 17.73], [10.73, 8.03, 18.16], [10.0, 3.13, 17.99], [6.1, 6.29, 17.98], [5.4, 1.81, 18.07], [7.27, 11.65, 18.17], [4.9, 8.71, 18.35], [3.75, 3.91, 18.24], [13.26, 7.01, 18.0], [12.48, 2.07, 18.2], [8.63, 5.38, 17.54], [7.92, 0.78, 17.91], [9.7, 10.5, 18.2], [5.56, 7.39, 19.04], [4.54, 2.77, 19.06], [14.18, 5.93, 18.75], [13.25, 0.94, 19.07], [9.35, 4.46, 18.65], [15.33, 11.52, 18.97], [10.36, 9.31, 19.08], [9.57, 0.63, 19.95], [15.39, 6.71, 19.47], [11.73, 9.8, 19.78], [10.56, 5.32, 19.31], [6.87, 7.82, 19.91], [5.6, 3.5, 20.02], [0.76, 1.68, 20.03], [4.44, 6.67, 19.93], [3.43, 1.95, 19.92], [13.21, 5.13, 19.75], [18.89, 11.81, 19.9], [8.21, 4.05, 19.71], [14.13, 10.85, 19.8], [9.26, 8.89, 20.2], [12.32, 2.79, 11.0], [7.65, 6.75, 11.93], [12.33, 7.59, 11.98], [7.34, 10.35, 9.79], [15.8, 4.07, 11.8], [5.1, 9.19, 10.23], [11.03, 1.99, 9.76]], "top_of_the_easiest_route_A": [[9.69, 11.63, 0.64], [5.21, 1.28, 0.84], [2.94, 2.71, 0.67], [14.15, 11.67, 0.77], [9.55, 1.26, 0.92], [7.4, 2.48, 0.44], [5.17, 3.84, 0.82], [7.38, 5.06, 0.49], [5.2, 6.38, 0.85], [18.68, 11.58, 0.72], [13.56, 1.62, 1.1], [11.52, 3.01, 22.49], [9.67, 3.85, 0.74], [11.93, 5.32, 0.37], [9.69, 6.48, 0.52], [7.37, 7.8, 0.74], [9.78, 9.14, 0.86], [7.35, 10.4, 0.46], [14.16, 3.92, 0.7], [16.52, 5.21, 0.25], [14.22, 6.48, 0.78], [11.91, 7.84, 0.81], [14.21, 8.98, 0.28], [11.92, 10.47, 0.47], [16.52, 7.82, 0.68], [18.68, 9.07, 0.96], [16.35, 10.42, 0.34], [10.86, 0.27, 20.84], [16.52, 6.66, 20.63], [13.0, 10.16, 20.71], [11.74, 5.02, 20.39], [7.98, 8.31, 20.95], [7.0, 3.8, 20.74], [2.15, 1.63, 20.87], [17.23, 10.8, 21.85], [2.8, 5.29, 21.49], [13.62, 8.91, 21.53], [11.55, 3.5, 20.9], [8.48, 7.14, 22.01], [7.43, 2.56, 21.69], [2.37, 0.24, 21.64], [16.38, 7.92, 21.61], [1.94, 2.75, 22.06], [11.59, 6.01, 21.66], [11.33, 1.36, 22.0], [6.74, 5.06, 21.74], [12.47, 11.17, 21.88], [7.2, 9.37, 21.97], [10.8, 9.74, 3.02], [13.08, 11.02, 2.9], [4.04, 0.56, 2.94], [15.34, 9.72, 3.0], [17.56, 11.03, 2.89], [8.54, 0.55, 3.0], [6.3, 1.89, 3.0], [8.59, 3.2, 2.9], [6.31, 4.48, 2.92], [6.31, 9.72, 3.01], [8.56, 11.03, 2.88], [13.08, 0.47, 3.07], [10.85, 1.87, 2.98], [13.06, 3.3, 2.93], [10.82, 4.5, 2.85], [8.56, 5.82, 2.93], [10.83, 7.13, 2.94], [8.52, 8.41, 2.93], [1.81, 1.88, 2.89], [4.06, 3.22, 2.96], [15.32, 4.53, 2.89], [13.08, 5.84, 2.96], [15.36, 7.14, 2.92], [13.07, 8.45, 2.91], [4.05, 5.83, 3.01], [6.32, 7.11, 2.97], [17.55, 8.42, 3.02], [11.95, 7.76, 5.21], [14.22, 9.09, 5.18], [11.95, 10.38, 5.21], [16.47, 7.76, 5.24], [5.18, 9.08, 5.23], [16.45, 10.37, 5.21], [14.2, 11.69, 5.22], [9.74, 1.25, 5.2], [7.46, 2.55, 5.21], [7.44, 7.76, 5.23], [9.7, 9.07, 5.19], [7.42, 10.36, 5.25], [18.72, 11.68, 5.25], [0.69, 1.25, 5.22], [11.96, 2.55, 5.21], [9.71, 3.85, 5.2], [11.96, 5.16, 5.2], [9.68, 6.44, 5.17], [9.66, 11.7, 5.21], [5.2, 1.24, 5.18], [2.91, 2.54, 5.18], [14.22, 3.84, 5.2], [2.91, 5.16, 5.22], [14.2, 6.46, 5.18], [5.18, 3.85, 5.22], [7.46, 5.16, 5.18], [5.16, 6.46, 5.2], [13.1, 5.8, 7.47], [15.35, 7.13, 7.44], [13.09, 8.42, 7.46], [4.04, 5.82, 7.46], [6.31, 7.1, 7.49], [17.63, 8.44, 7.52], [15.34, 9.74, 7.48], [17.61, 11.04, 7.51], [8.59, 0.6, 7.45], [8.58, 5.78, 7.47], [10.83, 7.09, 7.43], [8.58, 8.37, 7.47], [6.31, 9.7, 7.51], [8.57, 11.02, 7.46], [13.08, 0.59, 7.5], [10.84, 1.91, 7.47], [13.08, 3.21, 7.5], [10.84, 4.48, 7.52], [10.83, 9.7, 7.43], [13.08, 11.04, 7.48], [4.06, 0.56, 7.41], [1.79, 1.9, 7.47], [4.07, 3.2, 7.44], [15.34, 4.5, 7.52], [6.34, 1.89, 7.44], [8.6, 3.2, 7.49], [6.31, 4.49, 7.46], [14.32, 3.87, 9.79], [3.0, 5.22, 9.74], [14.2, 6.48, 9.7], [5.17, 3.84, 9.59], [7.48, 5.06, 9.71], [5.18, 6.43, 9.72], [16.48, 7.83, 9.68], [14.22, 9.14, 9.75], [16.44, 10.5, 9.75], [9.74, 3.85, 9.76], [12.05, 5.09, 9.75], [9.73, 6.42, 9.68], [7.47, 7.64, 9.73], [9.76, 9.01, 9.69], [16.59, 8.84, 11.9], [18.69, 11.73, 9.67], [13.98, 1.46, 9.67], [9.78, 1.27, 9.71], [11.98, 7.75, 9.64], [11.9, 10.35, 9.7], [5.14, 1.24, 9.57], [9.71, 11.61, 9.57], [8.25, 11.27, 12.21], [2.96, 2.46, 9.65], [14.14, 11.74, 9.69], [6.69, 0.61, 11.89], [7.39, 2.56, 9.72], [15.77, 9.76, 12.94], [15.22, 4.99, 13.13], [11.26, 8.35, 13.07], [9.99, 3.63, 11.95], [6.29, 6.74, 13.0], [5.3, 1.3, 12.49], [0.6, -0.1, 13.43], [18.21, 8.84, 12.51], [3.45, 3.31, 12.36], [13.45, 7.03, 12.86], [12.5, 2.0, 12.61], [8.65, 5.8, 12.74], [7.61, 0.35, 13.21], [9.52, 10.4, 12.61], [5.41, 7.92, 13.66], [4.39, 2.38, 13.32], [14.22, 6.03, 13.88], [13.15, 1.16, 13.81], [9.34, 4.38, 13.22], [15.06, 10.83, 13.93], [10.28, 9.45, 13.72], [16.18, 11.41, 14.92], [15.16, 6.93, 14.85], [11.19, 10.41, 14.64], [10.48, 4.78, 14.3], [6.43, 8.9, 14.45], [5.44, 3.3, 14.13], [14.2, 2.02, 14.71], [4.24, 7.32, 14.56], [3.31, 1.58, 14.24], [13.1, 5.19, 14.67], [11.99, 0.4, 14.61], [8.13, 3.55, 13.98], [13.87, 10.04, 14.68], [9.1, 8.66, 14.46], [17.57, 11.76, 15.64], [16.58, 7.06, 15.61], [12.53, 10.22, 15.56], [11.66, 5.01, 15.38], [7.76, 8.69, 15.37], [6.84, 3.46, 14.97], [2.14, 1.84, 15.36], [18.05, 10.47, 16.49], [3.37, 5.7, 16.39], [12.36, 8.84, 16.36], [11.78, 3.69, 16.31], [7.66, 7.27, 16.08], [6.95, 2.18, 15.96], [2.21, 0.58, 16.37], [16.49, 8.32, 16.62], [2.47, 3.23, 16.07], [11.36, 6.35, 16.24], [10.57, 1.29, 16.57], [6.7, 4.81, 15.85], [12.64, 11.53, 16.47], [7.88, 9.91, 16.39], [17.29, 9.43, 17.48], [2.71, 4.42, 17.12], [11.91, 7.54, 17.2], [11.23, 2.55, 17.31], [7.26, 5.93, 16.87], [6.52, 1.13, 17.11], [8.48, 11.1, 17.29], [16.21, 10.29, 18.33], [14.82, 4.87, 17.72], [10.7, 8.05, 18.15], [10.01, 3.16, 18.16], [6.12, 6.32, 17.94], [5.35, 1.75, 18.05], [7.25, 11.6, 18.2], [4.89, 8.69, 18.36], [3.74, 3.89, 18.23], [13.24, 7.03, 17.97], [12.48, 2.02, 18.2], [8.63, 5.37, 17.53], [7.87, 0.73, 17.91], [9.72, 10.54, 18.17], [5.56, 7.37, 19.04], [4.54, 2.75, 19.05], [14.17, 5.95, 18.74], [13.25, 0.91, 19.09], [9.35, 4.52, 18.7], [15.33, 11.5, 18.98], [10.35, 9.34, 19.07], [9.58, 0.62, 19.92], [15.38, 6.71, 19.47], [11.73, 9.8, 19.77], [10.56, 5.39, 19.33], [6.86, 7.81, 19.91], [5.63, 3.48, 19.97], [0.77, 1.67, 20.02], [4.43, 6.65, 19.92], [3.44, 1.94, 19.93], [13.2, 5.13, 19.73], [18.9, 11.8, 19.92], [8.21, 4.14, 19.75], [14.13, 10.86, 19.83], [9.24, 8.92, 20.18], [11.85, 2.54, 10.8], [7.57, 6.72, 11.95], [12.25, 7.66, 11.97], [7.46, 10.1, 9.69], [15.55, 4.0, 11.88], [5.05, 9.11, 10.29], [14.55, -0.05, 10.62]]}, "run_times": ["search for forms and paths on the learned potential PET-OMAT, 2 runs (261 atoms): 679 to 7,962 s each on 16 vCPUs (AMD EPYC, Intel Xeon).", "r²SCAN relaxations of forms, paths and saddles in the DFT code, 85 runs (261 atoms): 36 to 8,778 s each on 16 vCPUs (AMD EPYC, AMD EPYC 9755, Intel Xeon 6975P-C, Intel Xeon Platinum 8488C).", "search for forms and paths on the learned potential PET-OMAT, 17 runs (261 atoms): 4 to 3,752 s each on 8 vCPUs (AMD EPYC, AMD EPYC 9755, Intel Xeon).", "r²SCAN single point, with a search for lower electronic states, in the DFT code, 16 runs (260 to 433 atoms): 51 to 148 s each on one H100.", "PBEsol stresses of the perfect crystal, for its lattice, in the DFT code (3 atoms): 20 s on 16 vCPUs (AMD EPYC).", "PBEsol single point, with a search for lower electronic states, in the DFT code, 6 runs (261 to 433 atoms): 25 to 40 s each on one H100.", "RPBE stresses of the perfect crystal, for its lattice, in the DFT code (3 atoms): 19 s on 16 vCPUs (AMD EPYC).", "RPBE single point, with a search for lower electronic states, in the DFT code, 6 runs (261 to 433 atoms): 22 to 46 s each on one H100.", "PBEsol single point, with a search for lower electronic states, in the DFT code (260 atoms): 483 s on 32 vCPUs (Intel Xeon).", "RPBE single point, with a search for lower electronic states, in the DFT code (260 atoms): 374 s on 32 vCPUs (AMD EPYC).", "search for forms and paths on the learned potential PET-MAD, 11 runs (82 atoms): 3 to 596 s each on 8 vCPUs (AMD EPYC, Intel Xeon).", "r²SCAN relaxations of forms, paths and saddles in the DFT code, 11 runs (82 atoms): 79 to 1,491 s each on 8 vCPUs (AMD EPYC, AMD EPYC 9755, Intel Xeon).", "r²SCAN single point, with a search for lower electronic states, in the DFT code, 8 runs (81 to 82 atoms): 231 to 437 s each on 8 vCPUs (AMD EPYC, AMD EPYC 9755).", "PBEsol single point, with a search for lower electronic states, in the DFT code, 6 runs (81 to 82 atoms): 141 to 253 s each on 8 vCPUs (AMD EPYC, AMD EPYC 9755, Intel Xeon).", "RPBE single point, with a search for lower electronic states, in the DFT code, 6 runs (81 to 82 atoms): 148 to 265 s each on 8 vCPUs (AMD EPYC, AMD EPYC 9755, Intel Xeon).", "r²SCAN relaxation (82 atoms): 51 s on 8 vCPUs (AMD EPYC).", "rev-vdW-DF2 stresses of the perfect crystal, for its lattice, in the DFT code (3 atoms): 36 s on 16 vCPUs (Intel Xeon).", "rev-vdW-DF2 single point, with a search for lower electronic states, in the DFT code, 2 runs (81 to 82 atoms): 119 to 213 s each on 8 vCPUs (AMD EPYC, Intel Xeon).", "r²SCAN relaxation, 2 runs (433 atoms): 17 to 21 s each on one H100.", "rev-vdW-DF2 single point, with a search for lower electronic states, in the DFT code, 3 runs (432 to 433 atoms): 28 to 34 s each on one H100."]}